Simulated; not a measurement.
{"formula": "Ag2Au2Zn", "space_group": "C2/c", "property": "Bader charges", "method": {"name": "r²SCAN, with Bader's analysis of the density", "program": "our DFT code", "known_error": "In our tests on over 100 crystals, our DFT code's and VASP's mean charges of an element differed by 0.01 e in the median, and by about 0.3 e at most, in perchlorates, where our DFT code's match a calculation with all the electrons."}, "notes": ["A Bader charge is not an oxidation state: in a salt it's usually smaller, and in an alloy it also counts how the atoms share the space.", "Our own script averages the atoms' charges, and gives any maximum of the density on a bond between two like atoms of a non-metal or metalloid to those atoms.", "Electrons between the atoms, as in an electride, count as an atom's unless the density has a maximum there.", "The values leave out spin–orbit coupling."], "values": {"mean_charges_e": {"Ag": 0.11, "Au": -0.39, "Zn": 0.56}, "mean_basin_volumes_Å3": {"Ag": 16.1, "Au": 19.6, "Zn": 12.5}}, "structure": {"cell": {"a": 9.767, "b": 5.066, "c": 7.372, "beta": 113.44}, "sites": [["Ag", "8f", 0.0992, 0.1563, 0.4503], ["Au", "8f", 0.1938, 0.3462, 0.1434], ["Zn", "4e", 0, 0.6513, 0.25]], "relaxed_in": "r²SCAN", "starting_structure": "a calculated one from the Alexandria database"}, "ground_state": {"method": "r²SCAN", "program": "our DFT code", "energy_above_hull_meV_per_atom": 34, "magnetic_order": "none"}, "run_times": {"this_property": ["Our DFT code, r²SCAN single point with Bader charges (10 atoms, 540 k-points): 23 s on 16 vCPUs (AMD EPYC)."]}}